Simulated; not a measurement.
{"formula": "AgWSbO6", "space_group": "P-31c", "property": "lattice thermal conductivity", "of": {"temperature_K": 600}, "method": {"name": "the phonons' Boltzmann equation with three-phonon, four-phonon and isotope scattering, and wave-like tunnelling between branches, on forces from r²SCAN", "program": "The DFT code, phono3py 4.13 and FourPhonon 1.3, with our own scripts for the force constants", "known_error": "In our test of r²SCAN near 300 K on 7 crystals with such strongly damped phonons, it was typically a factor of 1.4 from the measured value, and mostly too low."}, "notes": ["The crystal is taken as perfectly ordered, and any mixing of its elements on one kind of site, as in a solid solution, would usually lower the conductivity, and greatly if their masses differ widely.", "The conductivity is a mean over directions, for the perfect lattice as it is at 0 K, whether or not that survives to this temperature.", "The force constants were fitted to the forces in 78 randomly displaced supercells, with Born charges found by perturbation theory with r²SCAN.", "The strongest bonds set the cubic forces' share, which says little of a loosely held atom.", "The carriers' medians are weighted by the heat that each mode carries, and that of the free path needn't be the product of the other two. These medians follow whichever modes still carry the heat, so more scattering can raise them.", "The carriers' speed along a direction is only its part that way, and the figures that name no direction are of the mean.", "Branches are counted from the lowest at each wavevector.", "The phonons' mesh has 405 wavevectors, and a listed mode's share of the heat is that of all its equivalent wavevectors together. The modes nearest Γ also stand for the longer waves that the mesh misses, so their shares, and those of the lowest frequencies, depend on the mesh. The four-phonon rates are sampled at random, so the lifetime and share of a mode that is scattered mostly that way can be far off.", "Tunnelling between branches is in the conductivity, and is left out of the shares of the heat and of the medians.", "Wavevectors q are in the reciprocal axes of the conventional cell.", "The values leave out spin–orbit coupling.", "The remaining notes are on the crystal's structure and ground state.", "r²SCAN puts Cu's and Ag's filled d levels too high, so such a compound's gap is typically 0.8 to 1.5 eV too narrow, and can close."], "caution": "Some of these results are doubtful; see the notes after them.", "values": {"conductivity_W_per_m_K": 1.2, "conductivity_by_axis_W_per_m_K": {"a": 1.6, "b": 1.6, "c": 0.57}, "isotopically_pure_conductivity_W_per_m_K": 1.3, "conductivity_in_100_nm_grains_W_per_m_K": 1.2, "conductivity_by_axis_within_one_100_nm_grain_W_per_m_K": {"a": 1.5, "b": 1.5, "c": 0.56}, "frequency_below_which_heat_is_carried_in_100_nm_grains_cm-1": {"50%": 61, "90%": 275}, "percent_of_heat_by_the_lowest_three_branches_in_100_nm_grains": 29, "lattice_thermal_diffusivity_mm2_per_s": 0.44, "isochoric_heat_capacity_MJ_per_m3_K": 2.83, "heat_carriers": {"median_free_path_nm": 2.9, "median_speed_km_per_s": 2.2, "median_lifetime_ps": 1.7, "percent_of_heat_capacity_that_carries_half_the_heat": 2.6}, "heat_carriers_along_the_best_direction": {"median_speed_km_per_s": 1.9, "median_lifetime_ps": 1.7, "percent_of_heat_capacity_that_carries_half_the_heat": 1.3}, "heat_carriers_along_the_worst_direction": {"median_speed_km_per_s": 1.1, "median_lifetime_ps": 2.4, "percent_of_heat_capacity_that_carries_half_the_heat": 0.7}, "frequency_below_which_heat_is_carried_cm-1": {"50%": 57, "90%": 270}, "percent_of_heat_by_frequency_cm-1": {"0 to 50": 44, "50 to 100": 20, "100 to 150": 14, "150 to 200": 5, "200 to 250": 6, "250 to 300": 4, "300 to 350": 3, "over 350": 5}, "percent_of_heat_by_branch": {"1": 7, "2": 13, "3": 9, "4": 21, "5": 5, "6": 2, "7 to 54": 43}, "modes_that_carry_the_most_heat": [{"branch": 4, "at": "q = (1/9, 0, 0)", "equivalent_wavevectors": 6, "frequency_cm-1": 45, "speed_km_per_s": 5.2, "lifetime_ps": 4.1, "percent_of_heat": 6.4}, {"branch": 4, "at": "q = (1/9, 0, 1/5)", "equivalent_wavevectors": 12, "frequency_cm-1": 45, "speed_km_per_s": 4.6, "lifetime_ps": 2.8, "percent_of_heat": 5.7}, {"branch": 2, "at": "q = (1/9, 0, 0)", "equivalent_wavevectors": 6, "frequency_cm-1": 19, "speed_km_per_s": 2.3, "lifetime_ps": 10, "percent_of_heat": 3.1}, {"branch": 2, "at": "q = (1/9, 0, 1/5)", "equivalent_wavevectors": 12, "frequency_cm-1": 20, "speed_km_per_s": 2.2, "lifetime_ps": 5.2, "percent_of_heat": 2.4}, {"branch": 5, "at": "q = (1/9, 0, 2/5)", "equivalent_wavevectors": 12, "frequency_cm-1": 50, "speed_km_per_s": 4.1, "lifetime_ps": 1.9, "percent_of_heat": 2.3}, {"branch": 1, "at": "q = (1/9, 0, 1/5)", "equivalent_wavevectors": 12, "frequency_cm-1": 20, "speed_km_per_s": 2.1, "lifetime_ps": 4.8, "percent_of_heat": 2.0}, {"branch": 2, "at": "q = (2/9, −1/9, 1/5)", "equivalent_wavevectors": 6, "frequency_cm-1": 34, "speed_km_per_s": 2.2, "lifetime_ps": 6.9, "percent_of_heat": 1.3}, {"branch": 3, "at": "q = (0, 0, 1/5)", "equivalent_wavevectors": 2, "frequency_cm-1": 19, "speed_km_per_s": 2.9, "lifetime_ps": 9.4, "percent_of_heat": 1.3}], "heat_capacity_weighted_anharmonic_linewidth_percent_of_frequency": 7.6, "cubic_forces_at_classical_thermal_displacements_percent_of_harmonic": 21, "four_phonon_percent_of_heat_carrying_phonons_scattering": 26, "tunnelling_percent_of_conductivity": 34}, "structure": {"cell": {"a": 5.274, "c": 10.08}, "sites": [["Ag", "2b", 0, 0, 0], ["W", "2c", "1/3", "2/3", 0.25], ["Sb", "2d", "2/3", "1/3", 0.25], ["O", "12i", 0.0087, 0.3894, 0.1432]], "relaxed_in": "r²SCAN", "starting_structure": "a calculated one from the Alexandria database"}, "ground_state": {"method": "r²SCAN", "program": "dft", "energy_above_hull_meV_per_atom": 109, "magnetic_order": "none"}, "notes_on_the_results": {"notes": ["The conductivity would be 30% higher without four-phonon scattering, and unchanged in the relaxation-time approximation.", "Our own correction for the longest sound waves, which phono3py's mesh samples poorly, gives 6% of the conductivity.", "The grains' walls are taken to scatter every phonon. The conductivity in grains includes 0.43 W/(m K) of tunnelling, which was calculated again with the walls' scattering added to the modes' widths. The values by axis within one grain include tunnelling.", "Tunnelling isn't calculated again for the mean values without four-phonon scattering and with one isotope of each element, but is held at 0.43 W/(m K).", "By the fitted force constants, the lowest optical mode at Γ is 30 cm⁻¹, moving the atoms mostly perpendicular to c, with 45% of its kinetic energy on W, 30% on Sb and 25% on O; and the lowest mode of the waves that double the cell, at A, is 18 cm⁻¹, moving the atoms mostly perpendicular to c, with 39% of its kinetic energy on W, 26% on Sb, 21% on O and 15% on Ag. Under 40 cm⁻¹ the fit can be off by tens of cm⁻¹, and can hide a weak instability. A mode can be low because its atoms are heavy, so these shares needn't show which atom is held most loosely.", "At 600 K its phonons are strongly damped. Heat then also shifts their frequencies, which is left out, and can change the value by a third or more.", "A separate calculation of its harmonic spectrum, by frozen waves, found no imaginary mode at its own wavevectors."]}, "run_times": {"this_property": ["Drawing of randomly displaced supercells: 2 s on 4 vCPUs (AMD EPYC).", "r²SCAN single point, 82 runs: from 6 s (54 atoms, 2×2×2 k-mesh) to 52 s (90 atoms, 2×2×2 k-mesh) on 16 vCPUs, summing to 23 min.", "r²SCAN DFPT permittivity and Born charges with their ground state (18 atoms, 108 k-points, further k-points of its own for the field's response): 33 s on 16 vCPUs (AMD EPYC).", "phono3py and FourPhonon, phonon Boltzmann transport with three-phonon scattering and randomly sampled four-phonon processes, after a fit of force constants to given forces (18 atoms, 405 three-phonon q-points): 4.4 min on 16 vCPUs (AMD EPYC).", "Together these used 7.5 vCPU-hours."]}}